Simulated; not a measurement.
{"formula": "BaCu2SnS4", "space_group": "P3_121", "property": "core-level shift in X-ray photoemission", "of": {"line": "Sn 3d", "reference": "white tin, in space group 141"}, "method": {"name": "r²SCAN without spin–orbit coupling, with a core electron taken out of one atom in a supercell of 72 atoms, and the valence electrons relaxed (ΔSCF). Our own script subtracts the reference crystal's result", "program": "VASP 6.6.1, with our DFT code and pydefect 0.10.1 for a charged supercell's images", "known_error": "In our tests on 31 lines of mostly covalent crystals with a gap and no oxygen or halogen, it missed the measured shifts by 0.3 eV on average, usually too high, and by about 0.9 in diamond, AlN and ZnS, while in ionic oxides most shifts were about 1 eV too high."}, "notes": ["The hole leaves the supercell charged. The screening part includes a correction of +0.20 eV for its periodic images, with the electrons' permittivity of 7.6 to 8.0 that our DFT code gives in r²SCAN.", "Counted from the valence band's top, as the known error's measurements of such crystals are too, a shift tells as much of that top as of the atom's charge. Counted from the Fermi level, as most spectra are, the line would lie higher by up to that top's real distance from the conduction band. The top is r²SCAN's, whose error differs between kinds of state, so a small shift between two crystals with unlike tops may be the functional's.", "A positive shift is a higher binding energy than the reference's. The initial-state part is from the level's depth in the ground state, and the screening part is positive where the hole is screened less well than in the reference. Satellites, vibrations and surfaces are left out.", "The level's depth is from the crystal's own cell, and the screening part from two runs of the supercell with the same settings, with the hole and without. There the hole's atom is a species of its own, and the others may have softer PAW files.", "The reference was calculated at its measured structure.", "The remaining notes are on the crystal's structure and ground state.", "r²SCAN puts Cu's and Ag's filled d levels too high, so such a compound's gap is typically 0.6 to 1.1 eV too narrow, and can close."], "values": {"binding_energy_from_the_valence_band_top_eV": 486.17, "binding_energy_shift_eV": 1.27, "initial_state_part_eV": 0.54, "screening_part_eV": 0.73, "counted_from": "the valence band's top", "reference_counted_from": "the Fermi level"}, "structure": {"cell": {"a": 6.389, "c": 15.718}, "sites": [["Ba", "3a", 0.4261, 0, "1/3"], ["Cu", "6c", 0.0635, 0.4321, 0.4214], ["Sn", "3b", 0.2945, 0, "5/6"], ["S", "6c", 0.0601, 0.5582, 0.0469], ["S", "6c", 0.1124, 0.7653, 0.502]], "relaxed_in": "r²SCAN", "starting_structure": "a calculated one from the Materials Project"}, "ground_state": {"method": "r²SCAN", "program": "our DFT code", "energy_above_hull_meV_per_atom": 0, "magnetic_order": "none"}, "run_times": {"this_property": ["Our DFT code, r²SCAN DFPT permittivity and Born charges with their ground state (24 atoms, 72 k-points, further k-points of its own for the field's response): 3.0 min on 16 vCPUs (AMD EPYC).", "pydefect, image-charge correction: 2 s on 4 vCPUs (AMD EPYC).", "Its runs, timed or not, include those on its reference."]}}